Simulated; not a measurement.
{"formula": "La2ScAu2", "space_group": "P4/mbm", "property": "relaxed structure and formation energy", "method": {"name": "r²SCAN", "program": "our DFT code", "known_error": "On alloys and other crystals with few anions or none in our tests, it missed measured formation enthalpies by 0.05 eV per atom and volumes by 1.5% on average. Its competing phases and elements may have used any of our builds. Put on one zero, their energies agreed within 0.13 meV per atom in nine of ten, but about one magnetic run in fifty ended in another state."}, "notes": ["The values with spin–orbit coupling rest on a further run, with no atom moved and the spins started along c. All the others leave it out. In our tests on six compounds, our DFT code and VASP differed by 0.01 eV per atom on average in the coupling's effect on the formation energy.", "The hull is built from a list of measured and predicted phases of these elements, in the same method. Most of those were relaxed by a learned potential and then loosely by DFT, which in a few left the potential's cell as it was.", "In our tests the cohesive energies of 22 transition metals missed by 0.4 eV per atom on average, and a compound carries its elements' errors in proportion.", "The states at the Fermi level are averaged over about 0.1 eV.", "The formation energy is relative to double hcp La, hcp Sc (ferromagnetic in r²SCAN, unlike the real metal; the moments lower that metal by about 40 meV per Sc atom) and fcc Au.", "Our list of phases has no other structure of this formula, so none was compared."], "caution": "Some of these results are doubtful; see the notes after them.", "structure": {"cell": {"a": 8.193, "c": 4.021}, "sites": [["La", "4g", 0.1704, 0.6704, 0], ["Sc", "2b", 0, 0, 0.5], ["Au", "4h", 0.3675, 0.8675, 0.5]], "relaxed_in": "r²SCAN", "before_relaxation": {"source": "a calculated one from the Alexandria database", "space_group": "P4/mbm", "cell": {"a": 8.212, "c": 4.033}, "sites": [["La", "4g", 0.1712, 0.6712, 0], ["Sc", "2b", 0, 0, 0.5], ["Au", "4h", 0.3681, 0.8681, 0.5]]}}, "values": {"formation_energy_eV_per_atom": -0.684, "energy_above_hull_meV_per_atom": 89, "cohesive_energy_eV_per_atom": 4.43, "band_gap_eV": 0.0, "states_at_fermi_level_per_eV_per_atom": 1.12, "unenhanced_sommerfeld_coefficient_mJ_per_K2_per_mol_of_atoms": 2.63, "density_g_per_cm3": 8.82, "volume_Å3_per_atom": 26.99, "magnetic_order": "ferromagnetic", "kind_of_order_is_decided_in_this_method": false, "net_moment_μB_per_formula_unit": 0.16, "formation_energy_with_spin_orbit_eV_per_atom": -0.713, "band_gap_with_spin_orbit_eV": 0.0, "dimensions_of_bonding": 3, "is_polar": false, "nearest_neighbours_Å": {"La–Au": 3.04, "Sc–Au": 3.2}, "neighbours": {"La": "6 Au (2 at 3.04 and 4 at 3.21 Å), 4 Sc at 3.64 Å and 3 La (1 at 3.95 and 2 at 4.02 Å)", "Sc": "4 Au at 3.20 Å, 8 La at 3.64 Å and 2 Sc at 4.02 Å", "Au": "6 La (2 at 3.04 and 4 at 3.21 Å), 1 Au at 3.07 Å and 2 Sc at 3.20 Å"}, "lowest_mixture_of_other_formulas": [{"formula": "LaScAu", "space_group": "P4/nmm", "share_of_atoms": 0.6, "formation_energy_eV_per_atom": -0.687, "structure_is_from": "OQMD"}, {"formula": "LaAu", "space_group": "Cmcm", "share_of_atoms": 0.4, "formation_energy_eV_per_atom": -0.9, "structure_is_from": "the Materials Project"}], "energy_above_that_mixture_meV_per_atom": 89}, "notes_on_the_results": {"notes": ["DFT reaches this structure both by itself and after a learned potential has taken the relaxation's first steps. No distortion of lower symmetry was looked for, except any that an order of spins or orbitals brings, so the crystal may be unstable against one.", "Its moments are too faint for the states to be ranked, so the kind of order isn't decided.", "DFT often gives a metal weak moments that the real one lacks, so this one's may not be real.", "Its states at the Fermi level have no value with spin–orbit coupling, since the ground state and the further runs with it and without it don't all have the same net moment, which may or may not be the coupling's doing."]}, "run_times": {"relaxation_and_ground_state": ["The learned potential PET-MAD, first guess at the structure, which DFT may not use (10 atoms): 11 s on 4 vCPUs (AMD EPYC).", "Our DFT code, r²SCAN single point, 8 runs: from 9 s (10 atoms, 108 k-points, light settings) to 68 s (20 atoms, 54 k-points, spin-polarised, light settings) on 4 vCPUs (AMD EPYC), summing to 3.8 min.", "Our DFT code, r²SCAN single point, 3 runs (10 atoms, spin-polarised): from 13 s to 18 s (both of those: 108 k-points, light settings) on 16 vCPUs (AMD EPYC), summing to 47 s.", "Our DFT code, r²SCAN relaxation, 4 runs (10 atoms, spin-polarised): from 8 s (72 k-points, 3 steps) to 51 s (160 k-points, 9 steps) on 16 vCPUs (AMD EPYC), summing to 1.9 min.", "Our DFT code, r²SCAN single point with band energies (10 atoms, 350 k-points, bands at 103 k-points, spin-polarised): 25 s on 16 vCPUs (AMD EPYC).", "Our DFT code, r²SCAN single point with density of states (10 atoms, 64 k-points, 512-point k-mesh for the density of states, spin-polarised): 23 s on 16 vCPUs (AMD EPYC).", "Our DFT code, r²SCAN+SOC single point with density of states (10 atoms, 64 k-points, 512-point k-mesh for the density of states): 51 s on 16 vCPUs (AMD EPYC).", "Together these used 85 vCPU-minutes."]}}